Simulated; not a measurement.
{"formula": "ZnAl2Se4", "space_group": "Fd-3m", "property": "spin–orbit splittings at the band edges", "method": {"name": "r²SCAN with spin–orbit coupling", "program": "dft", "known_error": "In our tests on 11 semiconductors with no atom heavier than tellurium, r²SCAN's split-off energies were typically 5% under the measured ones (in Carrier and Wei, arXiv:cond-mat/0403409), while its gaps are usually too narrow, and its spin splittings have had only one test against measurement (Sakano et al., arXiv:1205.3005)."}, "notes": ["The bands, and so the gap, were made self-consistent with spin–orbit coupling, with no atom moved.", "The crystal has an inversion, which with time reversal keeps every level twofold, so no band's spins are split.", "The remaining notes are on the crystal's structure and ground state.", "A real form can lie above another if it is made at high pressure or temperature. DFT can also misrank two forms, as r²SCAN puts rutile above anatase, and hcp Co above bcc.", "The gap in r²SCAN is typically 20 to 30% too narrow, by our tests."], "caution": "The crystal's structure or ground state is in some doubt; see the notes after the results.", "values": {"r²SCAN_gap_without_the_coupling_eV": 2.13, "r²SCAN_gap_with_the_coupling_eV": 2.02, "valence_top_at": "Γ", "conduction_bottom_at": "Γ", "valence_spin_splitting_meV": 0, "valence_spin_splitting_coefficient_α_eV_Å": 0, "conduction_spin_splitting_meV": 0, "conduction_spin_splitting_coefficient_α_eV_Å": 0}, "measured": ["Measured on ZnAl2Se4 (I-4): band gap 3.52 eV (13 K, optical energy gap)."], "structure": {"origin_choice": 2, "cell": {"a": 10.592}, "sites": [["Zn", "8a", 0.125, 0.125, 0.125], ["Al", "16d", 0.5, 0.5, 0.5], ["Se", "32e", 0.259, 0.259, 0.259]], "relaxed_in": "r²SCAN", "starting_structure": "a calculated one from the Materials Project"}, "ground_state": {"method": "r²SCAN", "program": "dft", "energy_above_hull_meV_per_atom": 42, "magnetic_order": "none"}, "notes_on_the_results": {"notes": ["Without the coupling, the conduction edge at Γ is a threefold level. With it, the second pair of levels there lies 49 meV higher than the first, and the third 67 meV higher. The closest fit to one threefold level has a split-off energy of 58 meV. That doesn't count as a value, since without the coupling another level lies only 3.5 meV beyond it, and may be among those pairs.", "Without the coupling, the valence edge isn't a threefold level that lies clear of the other bands, so it gets no split-off energy.", "The remaining notes are on the crystal's structure and ground state.", "The crystal lies 42 meV per atom above another structure of this formula, a measured one (COD 1537366) in space group I-4."]}, "run_times": {"this_property": ["r²SCAN+SOC single point with band energies (14 atoms, 3×3×3 k-mesh, with a search for the band edges over many further k-points): 7 s on 16 vCPUs (AMD EPYC)."]}}